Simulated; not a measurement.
{"formula": "Sr2LaAgSe4", "space_group": "P2/m", "property": "vacancy", "of": {"defect": "Se vacancy", "charge": 0}, "method": {"name": "r²SCAN+rVV10 supercell, relaxed in a fixed cell", "program": "dft", "known_error": "In 25 pure metals the vacancy's energy was 0.3 eV from the measured one on average and up to 1.1 eV off, and five vacancies other than O's in compounds with a gap were 0.2 to 1.1 eV too low; no alloy or metallic compound was checked, and of magnetic compounds only two oxides, whose O vacancies were 0.3 and 0.9 eV too high."}, "notes": ["Only the neutral defect was calculated, though in a crystal with a gap a charged one may cost less.", "An element's sites are numbered in the order in which the structure lists them.", "The remaining notes are on the crystal's structure and ground state.", "r²SCAN+rVV10 puts Cu's and Ag's filled d levels too high, so such a compound's gap is typically 0.6 to 1.1 eV too narrow, and can close."], "structure": {"cell": {"a": 7.376, "b": 4.361, "c": 7.502, "beta": 109.86}, "sites": [["Ag", "1a", 0, 0, 0], ["Sr", "1f", 0, 0.5, 0.5], ["Sr", "1g", 0.5, 0, 0.5], ["La", "1e", 0.5, 0.5, 0], ["Se", "2m", 0.2544, 0, 0.7573], ["Se", "2n", 0.2452, 0.5, 0.2365]], "relaxed_in": "r²SCAN+rVV10", "starting_structure": "a calculated one from the Alexandria database"}, "values": {"formation_energy_with_its_atom_put_in_its_element_eV": null, "element_as": null, "change_of_net_moment_muB": null}, "ground_state": {"method": "r²SCAN+rVV10", "program": "dft", "energy_above_hull_meV_per_atom": 89, "magnetic_order": "none"}, "notes_on_the_results": {"notes": ["Its energy isn't settled. Of the 45 atoms over 5.2 Å away, it moves 6 by more than the 0.5 Å that is allowed. The largest such move is Ag's 0.64 Å, so the supercell may be too small for it, or the crystal unstable. In a supercell of 64 atoms that repeats every 12.2 Å, the calculation gave 4.10 eV for the vacancy on Se1, against trigonal Se (space group P3_121). The vacancy is set against the supercell relaxed without it, which lies 0.11 eV under the undistorted crystal. A lone vacancy's energy in this crystal may be very different, so nothing here counts as a value. A learned potential (PET-OMat) finds the crystal itself ready to distort, as DFT does, so DFT started from the undistorted crystal. Other minima weren't looked for, and one may be lower."]}, "run_times": {"this_property": ["The learned potential PET-OMat, relaxations of a supercell with a vacancy (63 atoms, 2 defect positions): 49 s on 16 vCPUs (Intel Xeon).", "r²SCAN+rVV10 relaxation in a fixed cell, 4 runs (9 k-points): from 2.1 min (63 atoms, 10 steps) to 4.3 min (63 atoms, spin-polarised, 6 steps) on 16 vCPUs, summing to 11 min.", "r²SCAN+rVV10 single point, 7 runs: from 34 s (64 atoms, 12 k-points) to 85 s (63 atoms, 9 k-points, spin-polarised) on 16 vCPUs, summing to 6.9 min.", "r²SCAN+rVV10 single point, 2 runs (8 atoms): 9 s (72 k-points) and 10 s (96 k-points) on 4 vCPUs (AMD EPYC).", "Together these used 5.0 vCPU-hours.", "Its runs, timed or not, include those on the perfect crystal, but not any shared ones behind its element's energy."]}}